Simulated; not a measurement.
{"formula": "Sr2SiS4", "space_group": "Pnma", "property": "effective masses", "method": {"name": "r²SCAN without spin–orbit coupling or phonons, as the bare bands' conductivity masses, averaged over each edge's carriers at 300 K", "program": "The DFT code and BoltzTraP2 26.3.1", "known_error": "In our tests against HSE06 with spin–orbit coupling, r²SCAN's mean masses were 8% off for the electrons of 12 semiconductors and 13% off for the holes of nine, which were mostly too light."}, "notes": ["A carrier's mass is the harmonic mean over directions.", "The distance to the next band is the least at one k-point, among the states within 0.1 eV of the edge.", "Coordinates of k are in the reciprocal axes of the conventional cell.", "The remaining notes are on the crystal's structure and ground state.", "The gap in r²SCAN is typically 20 to 30% too narrow, by our tests."], "caution": "Some of these results are doubtful; see the notes after them.", "structure": {"cell": {"a": 8.485, "b": 6.669, "c": 12.085}, "sites": [["Sr", "4c", 0.0214, 0.25, 0.1713], ["Sr", "4c", 0.3764, 0.25, 0.9327], ["Si", "4c", 0.2765, 0.25, 0.5728], ["S", "4c", 0.0229, 0.25, 0.9139], ["S", "4c", 0.1933, 0.25, 0.4069], ["S", "8d", 0.1748, 0.506, 0.6456]], "relaxed_in": "r²SCAN", "starting_structure": "a calculated one from the Open Quantum Materials Database"}, "values": {"electron_mass_mₑ": 0.72, "electron_masses_by_direction_mₑ": {"along b": 0.44, "along a": 0.76, "along c": 1.8}, "electron_density_of_states_mass_mₑ": 1.6, "effective_density_of_conduction_states_at_300_K_per_cm3": 5.2e+19, "conduction_bottom_at": "near k = (0.33, 0, 0)", "distance_to_the_next_conduction_band_eV": 0.0, "hole_mass_mₑ": 1.3, "hole_masses_by_direction_mₑ": {"along b": 0.77, "along c": 1.6, "along a": 2.5}, "hole_density_of_states_mass_mₑ": 2.4, "effective_density_of_valence_states_at_300_K_per_cm3": 9.6e+19, "valence_top_at": "Γ", "distance_to_the_next_valence_band_eV": 0.0}, "ground_state": {"method": "r²SCAN", "program": "dft", "energy_above_hull_meV_per_atom": 46, "magnetic_order": "none"}, "notes_on_the_results": {"notes": ["HSE06 puts the conduction bottom at Γ, so the electrons' masses may differ from these.", "The remaining notes are on the crystal's structure and ground state.", "The crystal lies 46 meV per atom above another structure of this formula, one from the Materials Project in space group P2_1/m."]}, "run_times": {"this_property": ["r²SCAN single point with band energies, 6 runs (28 atoms, 18 k-points): from 37 s (bands at 24 k-points) to 2.6 min (bands at 320 k-points) on 16 vCPUs (Intel Xeon), summing to 7.5 min.", "r²SCAN single point with band energies (28 atoms, 18 k-points, bands at 1 k-point): 20 s on 4 vCPUs (Intel Xeon).", "BoltzTraP2, band interpolation and Boltzmann transport (28 atoms, 14 bands, 599 irreducible k-points): 18 s on 4 vCPUs (AMD EPYC).", "Together these used 2.0 vCPU-hours."]}}